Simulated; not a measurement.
{"formula": "VFeRuZn", "space_group": "F-43m", "property": "magnetic ground state among collinear orders", "method": {"name": "r²SCAN", "program": "dft", "known_error": "On metals of V to Ni other than oxides and halides in our tests, it told rightly whether a magnet has a net moment or is an antiferromagnet in 82 of 96, made strong magnets' net moments 14% too large on average, and gave moments to 13 of 22 that have no magnetic order. Its competing phases and elements may have used any of our builds. Put on one zero, their energies agreed within 0.13 meV per atom in nine of ten, but about one magnetic run in fifty ended in another state."}, "notes": ["The moments are spins alone, and a site's is that within a sphere whose radius is about 0.4 of its atom's shortest bond.", "r²SCAN puts the magnetic metals Cr, Fe and Co too low in energy beside many of their compounds, so one that has been made can seem unstable, most of all where that element is among its competing phases.", "Plain r²SCAN's moments in the antiferromagnetic metals that we tested were about right where the measured ones are large, but 1 to 2 μB too high where those are about 2 μB or less. Plain r²SCAN also gives moments, small or large, to many metals that have no magnetic order."], "caution": "Some of these results are doubtful; see the notes after them.", "structure": {"cell": {"a": 5.895}, "sites": [["V", "4a", 0, 0, 0], ["Fe", "4c", 0.25, 0.25, 0.25], ["Ru", "4d", 0.75, 0.75, 0.75], ["Zn", "4b", 0.5, 0.5, 0.5]], "relaxed_in": "r²SCAN", "starting_structure": "a calculated one from the Open Quantum Materials Database"}, "values": {"magnetic_order": "antiferromagnetic", "kind_of_order_is_decided_in_this_method": true, "net_moment_μB_per_formula_unit": 0.0, "site_moments_μB": {"V": [0.29, -0.29], "Fe": [2.54, -2.54], "Ru": [0.07, -0.07]}, "list_of_orders": [{"order": "the ground state's order (spins opposed in 3/4 of the Fe–V pairs at 2.55 Å, half of the V–V pairs at 4.17 Å and half of the Fe–Fe pairs at 4.17 Å)", "energy_meV_per_magnetic_atom": -7.4}, {"order": "Fe opposed to V (spins opposed in all of the Fe–V pairs at 2.55 Å, none of the V–V pairs at 4.17 Å and none of the Fe–Fe pairs at 4.17 Å) (1.0 μB on V)", "energy_meV_per_magnetic_atom": 0}, {"order": "spins opposed in 2/3 of the Fe–Fe pairs at 4.17 Å (no moment on V)", "energy_meV_per_magnetic_atom": 3.6}]}, "ground_state": {"method": "r²SCAN", "program": "dft", "energy_above_hull_meV_per_atom": 138}, "notes_on_the_results": {"notes": ["By their coarse meshes of k-points, the list's energies can be several meV off.", "Spins are opposed in half of the Fe–Fe pairs at 4.17 Å and in all at 5.90 Å. The spins form alternating (111) layers, 3.4 Å apart.", "This is the lowest state found from 13 collinear starts. The list's distances and energies, per Fe, are from rougher runs with fewer k-points, on the structure relaxed from parallel spins. With the two compared states relaxed and with the full k-points, this state lies 14.3 meV per Fe below the state that parallel spins led to. Some spins of a parallel start turned over by themselves, so there is no relaxed parallel state to compare with. The list leaves out further states, from +9.1 up.", "In its magnetic order, a distortion strains the crystal by up to 0.3% and shifts atoms by up to 0.03 Å, which is averaged out in the structure that is given."]}}